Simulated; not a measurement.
{"formula": "Sb2O3", "space_group": "Pccn", "property": "large polarons", "method": {"name": "r²SCAN, by Fröhlich's model and Feynman's solution of it, from the band masses, the Born charges and the vibrations at Γ", "program": "dft", "known_error": "In our tests on six simple semiconductors and halides, the electrons' coupling lay within 20% of the value that follows from measurements in five (listed by Devreese, arXiv:cond-mat/0004497) and was half of it in CuCl (whose measured phonon we took from memory), and holes, edges of d or f bands and compounds of Pb, Bi or Po weren't tested."}, "notes": ["Spin–orbit coupling is left out. Where an edge is made of the levels of Sb, other than s levels, it can change that carrier's mass severalfold, and the other values change with the mass.", "Masses are in electron masses, at the polar phonons' energy from each band edge, and α is the Fröhlich coupling. The model leaves out short-range forces, which can trap a carrier whatever its α.", "The remaining notes are on the crystal's structure and ground state.", "The gap in r²SCAN is typically 20 to 30% too narrow, by our tests."], "caution": "Some of these results are doubtful; see the notes after them.", "values": {"electron_frohlich_coupling": null, "electron_polaron_binding_meV": null, "electron_polaron_mass_m_e": null, "hole_frohlich_coupling": null, "hole_polaron_binding_meV": null, "hole_polaron_mass_m_e": null, "mean_longitudinal_polar_phonon_meV": null}, "structure": {"cell": {"a": 5.029, "b": 12.519, "c": 5.438}, "sites": [["Sb", "8e", 0.0465, 0.1274, 0.1786], ["O", "4c", 0.25, 0.25, 0.5247], ["O", "8e", 0.152, 0.0592, 0.8567]], "relaxed_in": "r²SCAN", "starting_structure": "a measured one from the Crystallography Open Database"}, "ground_state": {"method": "r²SCAN", "program": "dft", "energy_above_hull_meV_per_atom": 0, "magnetic_order": "none"}, "notes_on_the_results": {"notes": ["A polar vibration is so soft that the coupling depends on small errors in the forces. The lowest polar one lies at 9 cm⁻¹, and its kinetic energy is 79% Sb and 21% O. Adding (2.5 meV)² to the square of each vibration's energy changes the coupling by more than our limit of 8%.", "ε∞ is 4.77 and ε₀ is too large to be sure of, and 1/ε∞ − 1/ε₀, as a mean over directions, is 0.197. The longitudinal polar modes that screen most lie between 4 and 88 meV. One mean stands for them only roughly. Of all this, only ε∞ counts as a value.", "Electrons, at Γ: the conductivity mass is 0.54, and α uses ⟨√m⟩² = 0.55, over 2 bands. Summed over the polar modes, α is 4.07, and with a mean phonon of 25 meV the length √(ħ/2mω) is 16.7 Å. The polaron is bound by 109 meV, and its mass is 1.4. The bands' mixing, which is left out, would make the polaron heavier. None of these numbers for the electrons counts as a value, since they rest on that soft vibration.", "Holes, at Γ: the conductivity mass is 1.1, and α uses ⟨√m⟩² = 1.1. Summed over the polar modes, α is 5.81, and with a mean phonon of 25 meV the length √(ħ/2mω) is 11.9 Å. The polaron is bound by 160 meV, and its mass is 6.9. The polaron's binding and mass are unsure, since so strongly coupled a carrier may well trap itself and hop, which a large polaron's model doesn't describe. None of these numbers for the holes counts as a value, since they rest on that soft vibration.", "The lowest vibration at Γ, at 9 cm⁻¹, is too near zero to tell whether the crystal would distort.", "The remaining notes are on the crystal's structure and ground state.", "The crystal's relaxation moved far from the starting structure."]}, "run_times": {"this_property": ["r²SCAN DFPT Γ-point phonons, permittivity and Born charges with their ground state (20 atoms, 48 k-points, further k-points of its own for the field's response): 69 s on 16 vCPUs (AMD EPYC).", "r²SCAN DFPT Γ-point phonons with their ground state (20 atoms, 160 k-points): 1.7 min on 16 vCPUs (AMD EPYC).", "r²SCAN single point with band energies (20 atoms, 36 k-points, bands at 56 k-points): 9 s on 16 vCPUs (AMD EPYC).", "Together these used 48 vCPU-minutes."]}}